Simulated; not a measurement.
{"formula": "IrS2", "space_group": "Pnma", "property": "relaxed structure and ground state", "method": {"name": "SCAN", "program": "VASP 6.6.1", "in_general": "The crystal is relaxed with density functional theory in VASP, a plane-wave PAW code, using SCAN, a meta-GGA functional, with spin. DFT starts from a learned potential's guess (PET-MAD or PET-OMat) where that lies near the starting structure, and from the starting structure too where the guess goes far. A few collinear magnetic orders are tried wherever a moment survives, and the relaxation keeps the starting symmetry unless such an order lowers it. All this is at 0 K, for perfectly ordered crystals, without zero-point energy, spin–orbit coupling, a Hubbard U or long-range dispersion forces. VASP gives the energies, forces and stresses, and our own optimiser moves the atoms and the cell, with the stress corrected for the finite cutoff."}, "values": {"volume_Å3_per_atom": 16.63, "density_g_per_cm3": 8.53, "formation_energy_eV_per_atom": -0.522, "band_gap_eV": 0.62, "least_direct_gap_eV": 0.72, "magnetic_order": "none"}, "structure": {"cell": {"a": 19.866, "b": 3.567, "c": 5.632}, "sites": [["Ir", "4c", 0.0774, 0.25, 0.0719], ["Ir", "4c", 0.3038, 0.25, 0.0584], ["S", "4c", 0.1238, 0.25, 0.452], ["S", "4c", 0.2631, 0.25, 0.6793], ["S", "4c", 0.3595, 0.25, 0.4348], ["S", "4c", 0.491, 0.25, 0.7228]], "relaxed_in": "SCAN", "starting_structure": "a measured one from the Crystallography Open Database", "before_relaxation": {"space_group": "Pnma", "cell": {"a": 19.791, "b": 3.567, "c": 5.624}, "sites": [["Ir", "4c", 0.0769, 0.25, 0.076], ["Ir", "4c", 0.3038, 0.25, 0.0599], ["S", "4c", 0.1247, 0.25, 0.4531], ["S", "4c", 0.2631, 0.25, 0.672], ["S", "4c", 0.3585, 0.25, 0.4388], ["S", "4c", 0.4908, 0.25, 0.727]]}}, "measured": ["Measured at an unlisted temperature: a = 19.791 Å, b = 3.567 Å and c = 5.624 Å (Jobic et al., Journal of Solid State Chemistry 89, 315, 1990; COD 1538595). The relaxed volume is 0.5% larger. In the measured cell, the relaxed fractional coordinates put every atom within 0.05 Å of its measured place."], "notes_on_the_results": {"notes": ["Relaxed IrS₂: space group Pnma, 24 atoms in the primitive cell, 16.63 Å³ per atom, 8.53 g/cm³", "Neighbours: Ir1 has 6 S at 2.31 to 2.40 Å [IrS₆ octahedron, angles 81 to 101°]. Ir2 has 6 S at 2.28 to 2.39 Å [IrS₆ octahedron, angles 81 to 100°]. S1 has 3 Ir (1 at 2.33 and 2 at 2.37 Å). S2 has 3 Ir (1 at 2.28 and 2 at 2.33 Å) and 1 S at 2.36 Å. S3 has 3 Ir (2 at 2.31 and 1 at 2.39 Å) and 1 S at 2.36 Å. S4 has 3 Ir (1 at 2.39 and 2 at 2.40 Å). The shortest Ir–Ir distance is 3.57 Å.", "Formation energy: −0.522 eV per atom, from fcc Ir (space group Fm-3m) and orthorhombic S₈ (space group Fddd).", "Magnetism: no moments survive from a start with parallel spins.", "Band gap (SCAN): 0.62 eV, indirect, from a point near k = (0.07, 0.15, 0.15) to a point near k = (0, 0, 0.11). At their nearest, the two edges' k-points lie 0.28 Å⁻¹ apart. The least direct gap is 0.72 eV, at a point near k = (0, 0, 0.09). Here k is in the reciprocal axes of the conventional cell."]}, "run_times": {"this_calculation": ["VASP, SCAN single point (24 atoms, 18 k-points, spin-polarised, light settings): 7.4 min on 4 vCPUs (Intel Xeon).", "VASP, SCAN single point, 2 runs (24 atoms): 2.6 min (48 k-points) and 4.2 min (96 k-points) on 16 vCPUs (Intel Xeon).", "The learned potential PET-OMat, finite-difference Hessian to precondition DFT's relaxation (24 atoms): 9 s on 4 vCPUs (AMD EPYC).", "VASP, SCAN relaxation (24 atoms, 24 k-points, 6 steps): 8.3 min on 16 vCPUs (Intel Xeon).", "VASP, SCAN single point with band energies (24 atoms, 48 k-points, bands at 139 k-points): 36 min on 16 vCPUs (Intel Xeon).", "Together these used 14 vCPU-hours."]}}